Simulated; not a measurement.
{"formula": "Ba2Mg12Au7", "space_group": "P-6", "property": "electric field gradients and quadrupole couplings", "method": {"name": "r²SCAN", "program": "dft", "known_error": "In our tests on 74 crystals, 83 quadrupole couplings of various elements lay typically 10% from the measured ones, and within 25% four times in five, though small ones can be far off."}, "notes": ["Spin–orbit coupling is left out, which can move the gradients at and beside Au. In our tests it moved some heavy elements' by next to nothing, and Bi's in Bi₂Se₃ by over half."], "caution": "Some of these results are doubtful; see the notes after them.", "structure": {"cell": {"a": 11.18, "c": 4.323}, "sites": [["Ba", "1a", 0, 0, 0], ["Ba", "1d", "1/3", "2/3", 0.5], ["Mg", "3j", 0.1015, 0.386, 0], ["Mg", "3j", 0.3923, 0.209, 0], ["Mg", "3k", 0.0458, 0.758, 0.5], ["Mg", "3k", 0.5472, 0.1194, 0.5], ["Au", "1e", "2/3", "1/3", 0], ["Au", "3j", 0.0653, 0.6136, 0], ["Au", "3k", 0.2605, 0.0391, 0.5]], "relaxed_in": "r²SCAN", "starting_structure": "a calculated one from the Alexandria database"}, "values": {"sites": null}, "ground_state": {"method": "r²SCAN", "program": "dft", "energy_above_hull_meV_per_atom": 0, "magnetic_order": "none"}, "notes_on_the_results": {"notes": ["The gradients are for atoms at rest. Vzz is the tensor's principal value of largest size, in 10²¹ V/m², and η its asymmetry. C_Q is the size of eQVzz/h, for ¹⁹⁷Au, which has spin 3/2 and Q = +547 mb (Stone, IAEA, INDC(NDS)-0833, 2021). A site's number counts its element's sites in the structure's order. None is given as a value, since a gradient at Au didn't settle.", "The gradient at Au1 didn't settle, since its Vzz of about −0.25 changes by 0.56 on a coarser mesh of k-points.", "At Au2, Vzz = −6.88 at right angles to c (towards a neighbouring Mg) and η = 0.08, so ¹⁹⁷Au has C_Q = 91.0 MHz and its NQR line at 45.6 MHz.", "At Au3, Vzz = ±10.6 and η = 1.00, so ¹⁹⁷Au has C_Q = 141 MHz and its NQR line at 81.2 MHz.", "By Löwdin's projections, Au2's d orbitals hold 9.81 electrons, and dxy + dx²−y² − (dxz + dyz)/2 − dz² is 0.00, with z along the axis of Vzz; Au3's d orbitals hold 9.81 electrons, and dxy + dx²−y² − (dxz + dyz)/2 − dz² is 0.00, with z along the axis of Vzz. These counts move charge from anions to cations, so they compare only between sites with like neighbours, and to about 0.03 electron. A positive imbalance makes Vzz more positive, but uneven p orbitals, which aren't counted, often outweigh it.", "Vzz at other sites: Ba1 −0.20, Ba2 −3.71, Mg1 +0.43 (with η = 0.84, so of unsure sign), Mg2 −0.71, Mg3 −0.50, Mg4 +0.39. Vzz at Ba1 is unsure, since it changes much with the k-points.", "At another element's site that isn't called unsure, a coarser mesh of k-points may change the gradient by up to a quarter, or by 0.04 × 10²¹ V/m² where it is small."]}, "run_times": {"this_property": ["r²SCAN single point with electric field gradients, 2 runs (21 atoms, 800 eV cutoff): 59 s (300 k-points) and 1.9 min (540 k-points) on 16 vCPUs (AMD EPYC).", "r²SCAN single point (21 atoms, 275 k-points): 40 s on 16 vCPUs (AMD EPYC).", "Together these used 57 vCPU-minutes."]}}